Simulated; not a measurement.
{"material": "amorphous Si₃₉Sb₁₉Se₃₁Te₁₁", "nominal_atomic_percent": {"Sb": 19.0, "Se": 31.0, "Si": 39.0, "Te": 11.0}, "how_its_cells_were_made": "A learned potential (a NEP) cooled 6 melts of about 100 atoms (starting temperature 1200 K) at 0.7 K/ps, under 0.3 GPa, and another, PET-MAD, annealed them. VASP, in r²SCAN+rVV10 without spin, then relaxed each glass's atoms and volume at 0 K. The melts were cooled under a load, which was chosen to bring six trial glasses near their measured densities. So fast a quench leaves more disorder than a real glass has, and the composition may really crystallise or unmix.", "cell": "Number 2 of 6. One cell's values scatter about the glass's.", "atoms_in_the_cell": {"Sb": 20, "Se": 32, "Si": 40, "Te": 11}, "structure": {"method": "A learned potential's quench, last relaxed in r²SCAN+rVV10 by our DFT code.", "cubic_cell_side_angstrom": 14.353, "positions_angstrom": {"Sb": [[8.2, 5.04, 10.13], [5.22, 13.74, 3.36], [9.66, 2.37, 11.31], [9.63, 7.51, 0.41], [3.06, 4.89, 8.34], [8.26, 8.67, 11.58], [7.73, 7.77, 8.93], [11.84, 6.79, 13.04], [13.33, 11.67, 12.19], [11.79, 3.96, 13.54], [0.67, 10.43, 0.67], [7.81, 1.02, 9.41], [2.92, 1.92, 0.86], [11.41, 3.34, 9.2], [12.85, 12.41, 1.58], [8.39, 0.75, 6.23], [3.89, 11.91, 7.26], [13.96, 4.11, 1.16], [11.69, 14.27, 11.87], [1.32, 6.44, 0.92]], "Se": [[5.63, 2.54, 9.31], [10.87, 12.62, 5.03], [14.06, 10.12, 4.44], [2.16, 11.62, 2.57], [13.95, 5.45, 6.45], [13.78, 8.17, 1.27], [12.33, 12.15, 8.31], [2.42, 9.67, 11.09], [5.88, 11.36, 13.92], [5.05, 2.42, 12.88], [3.25, 4.59, 3.35], [12.02, 0.79, 1.44], [8.79, 5.68, 4.04], [10.59, 9.12, 3.62], [11.54, 8.72, 7.13], [4.8, 8.0, 13.44], [1.11, 2.43, 6.68], [1.57, 3.78, 10.15], [11.61, 1.1, 7.78], [4.99, 6.53, 5.9], [0.51, 13.17, 5.64], [1.64, 12.87, 10.24], [3.05, 13.85, 14.27], [4.26, 6.44, 10.23], [5.51, 3.01, 5.73], [8.91, 11.72, 1.87], [2.95, 8.47, 3.22], [5.85, 6.89, 2.13], [9.3, 12.48, 10.08], [6.04, 10.3, 3.81], [0.78, 10.19, 7.84], [1.6, 6.16, 12.68]], "Si": [[5.13, 12.14, 9.54], [4.23, 6.63, 3.7], [10.05, 10.51, 11.08], [0.37, 0.42, 9.98], [5.69, 10.43, 6.06], [2.0, 0.58, 5.61], [4.62, 10.06, 10.47], [6.6, 2.05, 0.25], [12.55, 5.22, 3.09], [10.84, 11.38, 3.12], [7.03, 5.0, 2.73], [4.38, 8.55, 6.85], [4.05, 0.04, 6.74], [7.4, 12.2, 3.54], [3.93, 1.08, 8.84], [5.21, 8.28, 9.05], [4.51, 0.16, 12.63], [3.1, 7.69, 11.97], [5.35, 3.53, 3.54], [12.25, 10.63, 10.05], [1.12, 8.3, 4.63], [8.62, 12.61, 5.54], [13.68, 6.73, 4.55], [7.88, 3.96, 0.78], [3.74, 13.8, 10.48], [1.12, 6.54, 7.79], [13.29, 9.04, 8.63], [10.81, 2.14, 2.72], [7.12, 13.06, 10.51], [5.89, 0.73, 5.52], [5.94, 9.7, 12.33], [5.24, 1.65, 2.11], [6.5, 13.26, 12.76], [0.5, 12.99, 3.3], [1.96, 8.5, 6.82], [10.15, 3.75, 1.18], [12.53, 14.15, 9.38], [12.38, 8.66, 4.99], [1.75, 1.93, 8.85], [10.35, 5.77, 2.29]], "Te": [[12.0, 3.27, 4.66], [10.7, 6.42, 10.46], [10.97, 10.73, 13.43], [8.24, 0.24, 13.98], [7.77, 5.79, 13.43], [7.98, 10.69, 7.12], [1.21, 1.19, 3.18], [8.52, 1.26, 3.34], [14.05, 1.52, 12.14], [9.28, 4.26, 7.61], [14.17, 7.05, 9.86]]}}, "density": {"method": "The volume that VASP's r²SCAN+rVV10 gave after the learned potential's quench.", "known_error": "It was about 4% under the measured density in 32 chalcogenide glasses and films.", "g_per_cm3": 4.21}, "thermal_conductivity": {"method": "Calculated by the harmonic theory of Allen and Feldman, in r²SCAN+rVV10 without spin, by our plane-wave PAW DFT code. That relaxed the cell's atoms again at its volume, to 0.003 eV/Å, and found its force constants by perturbation theory, at 300 eV and Γ. They were interpolated to 4×4×4 wavevectors, with the long-ranged forces of the Born charges. A mode's diffusivity sums its couplings to the others by the heat flux, and we gave that sum's delta function a Gaussian's standard deviation of 0.47 meV, which is four spacings of the lower half of the modes. The modes have Bose–Einstein statistics, and the structure is frozen at every temperature. Anharmonicity, the long free paths of sound waves, any electrons' heat and a film's interfaces are left out.", "known_error": "It usually reads low, and it failed its check on changes. For about 35 chalcogenide glasses and films at room temperature, it gave a median of about 0.75 of the measured value, and 0.6 to 1.15 for eight in ten. Most bulk selenides read about 0.7, as did Ge₂Sb₂Te₅, the best-measured film, while one laboratory's films and two Te-rich glasses mostly read high. It followed the changes among bulk Ge–Ga–Se glasses, but among like tellurides it did worse than assuming none. Other temperatures are unchecked, and many such glasses soften or crystallise below 600 K.", "at_300_k_w_per_m_k": 0.167, "along_x_y_and_z_at_300_k_w_per_m_k": [0.174, 0.183, 0.143], "by_temperature_w_per_m_k": {"100 K": 0.145, "150 K": 0.156, "200 K": 0.162, "250 K": 0.165, "300 K": 0.167, "400 K": 0.169, "500 K": 0.17, "600 K": 0.17}}, "dielectric_response": {"method": "Perturbation theory in r²SCAN+rVV10 by our DFT code, on one shifted k-point, with the ions' part from the harmonic modes at Γ. One soft mode can dominate that part in a cell.", "known_error": "These weren't checked against measurements, and defect levels in a quenched cell's gap can inflate them. In 99 chalcogenide cells the electronic constant was a median 6% above that of a method in VASP, and the static one 9%. In this cell, the program warned that the k-points may be too few for this response.", "electronic_dielectric_constant": 11.0, "static_dielectric_constant": 16.8, "mean_born_charges_e": {"Sb": 0.82, "Se": -1.63, "Si": 1.23, "Te": -1.25}}, "run_times": ["r²SCAN+rVV10 relaxation, perturbation theory with a field and Allen–Feldman sums in our DFT code (103 atoms): 847 s on 16 vCPUs (AMD EPYC)."]}